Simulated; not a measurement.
{"formula": "BaCa(SO4)2", "space_group": "P-3m1", "property": "elastic stiffness", "method": {"name": "r²SCAN, from the stresses under strains of about 1% with the atoms relaxed, at 0 K", "program": "dft", "known_error": "In our tests of r²SCAN on semiconductors and insulators without moments, the bulk modulus was typically 6% from the measured one (167 crystals), and the shear modulus 4%, mostly too high (57)."}, "notes": ["The constants are the independent ones, in Voigt's notation, with x along a and y in the plane of a and b.", "The first three moduli are a polycrystal's, as Hill's means of Reuss's and Voigt's bounds, and they give the sound speeds and the Debye temperature. The hydrostatic bulk modulus is a single crystal's, in the limit of zero pressure. The minimum conductivity is Cahill's estimate of what vibrations alone would carry in the same solid fully disordered, at high temperature, and isn't the crystal's.", "An elastically stable crystal can still have unstable vibrations.", "The remaining notes are on the crystal's structure and ground state.", "The gap in r²SCAN is typically 20 to 30% too narrow, by our tests."], "values": {"bulk_modulus_GPa": 58.0, "shear_modulus_GPa": 26.4, "young_modulus_GPa": 68.9, "poisson_ratio": 0.3, "elastically_stable": true, "elastic_constants_GPa": {"C11": 100, "C12": 48.6, "C13": 37.6, "C33": 80.0, "C44": 33.8, "C14": 13.4}, "density_g_per_cm3": 3.21, "hydrostatic_bulk_modulus_GPa": 57.4, "bulk_modulus_bounds_GPa": [57.4, 58.7], "shear_modulus_bounds_GPa": [23.7, 29.2], "universal_anisotropy_index": 1.2, "bulk_over_shear_modulus": 2.2, "young_moduli_along_x_y_z_GPa": [60.5, 60.5, 61.0], "linear_compressibilities_along_x_y_z_per_TPa": [4.66, 4.66, 8.12], "longitudinal_sound_speed_km_per_s": 5.39, "transverse_sound_speed_km_per_s": 2.87, "mean_sound_speed_km_per_s": 3.21, "debye_temperature_K": 379, "minimum_lattice_thermal_conductivity_W_per_m_K": 0.98}, "structure": {"cell": {"a": 5.333, "c": 7.754}, "sites": [["Ba", "1a", 0, 0, 0], ["Ca", "1b", 0, 0, 0.5], ["S", "2d", "1/3", "2/3", 0.2331], ["O", "2d", "1/3", "2/3", 0.0427], ["O", "6i", 0.1823, 0.8177, 0.2961]], "relaxed_in": "r²SCAN", "starting_structure": "a calculated one from the Alexandria database"}, "ground_state": {"method": "r²SCAN", "program": "dft", "energy_above_hull_meV_per_atom": 37, "magnetic_order": "none"}, "run_times": {"this_property": ["r²SCAN relaxation in a fixed cell for the elastic constants, 5 runs (12 atoms, 144 k-points): from 8 s (3 steps) to 14 s (5 steps) on 16 vCPUs (AMD EPYC), summing to 61 s."]}}